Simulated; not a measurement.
{"material": "amorphous SiO₂/largely crystalline HfO₂ with an oxide layer of 75% Zr and 25% Nb", "family": "dipole layers between amorphous silica and largely crystalline hafnia", "design": {"dopant": "Nb", "codopant": "Zr", "share": 75}, "added_cations_1e14_per_cm2": {"Nb": 1.81, "Zr": 5.44}, "method": "Learned potentials made this structure. NEP89 quenched the two films, and PET-MAD relaxed them, and then, with every mass set to 25 u, melted the middle of the stack at 5000 K, held it at 3200 K for 4.5 ps, cooled it to 1400 K in 9 ps and then to 100 K, and relaxed it. r²SCAN at 500 eV (PAW, Γ point, dipole correction) then relaxed it for up to 12 steps, towards 0.12 eV/Å. Atoms tagged 0 stayed where the potentials put them, and those tagged 2 moved as one body. The undoped stacks' and crystalline oxides' values were calculated beforehand in the DFT code, with the same PAW files. A threshold shift is the vacuum step of a blank, which is the same stack with a layer of HfO₂, less this stack's.", "check_against_measurements": "This method missed its check: for six elements, differences between mean shifts were 0.32 V off, where 0.25 was allowed and predicting no change gives 0.44. That supports a large change's direction, and not its size. The other quantities are unchecked. No measured shift was compared for Nb. No measured shift was compared for Zr.", "limits": "There is no silicon channel, gate metal or fixed charge, and the layer was put at the interface by hand. The potentials have no explicit long-range electrostatics. PET-MAD's energies favour large dipoles more than r²SCAN's do, so it probably exaggerates differences between layers. The slab's free faces can set its gap. The melt's height is fixed by an assumed volume for each oxide, which the added thickness mostly repeats.", "note": "This is one small glass. Its step scatters from glass to glass by 0.6 to 1.2 V, depending on the layer, so only the mean of many is a prediction. A state's shares are as the DFT code divides it among the atoms, and another division would give other shares.", "zero_of_the_shifts": "The blank only adds HfO₂ to HfO₂, which should shift nothing, yet its vacuum step lies 0.26 ± 0.05 V from that of the stack with no layer, for an unknown cause. So the zero of these shifts is unsure by about that much, and those from the blank were mostly more negative than the measured ones. This layer's mean shift is negative from the blank and positive from the stack with no layer, so the calculation doesn't show which way it moves a threshold.", "threshold_shift_of_all_cells_V": {"mean": -0.087, "standard_error": 0.065, "cells": 128, "mean_from_the_stack_with_no_layer": 0.178}, "r2SCAN": {"vacuum_step_hafnia_less_silica_eV": -2.421, "slab_gap_eV": 3.641, "highest_filled_state_shares": {"O": 0.95, "Si": 0.03, "Hf": 0.0, "Nb": 0.0, "Zr": 0.02}, "lowest_empty_state_shares": {"O": 0.32, "Si": 0.0, "Hf": 0.05, "Nb": 0.59, "Zr": 0.03}, "threshold_shift_V": 1.025, "largest_force_left_eV_per_angstrom": 0.112, "dopants": {"Nb": {"effective_coordination_number": 4.29, "oxygen_bond_angstrom": 1.885, "share_of_its_oxygens_on_Si": 0.38, "share_of_its_oxygens_on_Hf": 0.25}, "Zr": {"effective_coordination_number": 4.73, "oxygen_bond_angstrom": 2.043, "share_of_its_oxygens_on_Si": 0.48, "share_of_its_oxygens_on_Hf": 0.4}}, "Si_O_Si_bridges": 40, "oxygens_on_one_Si": 16, "O_O_bonds": 0}, "structure_from_the_learned_potentials": {"cell_angstrom": [10.5, 10.5, 29.0], "elements": "O O Si O Si O O O O O Si Si O O O O O O O Si O O Si O O O O O Si O O O O Si O Si O Si O O Si O O O Si O O O Si O Si Si Si Si Si O O O O O O O O O Si Si Si Si O Si O Si O O O Hf O O O O O O O Hf Hf O O O O O Hf Hf O O O O O O Hf Hf O O Hf O Hf O O Hf Hf O Hf Hf O O Hf O Hf O O Hf O O O O O O Hf O Hf O O Hf O O O Hf O Hf Hf O O Hf Hf O O Nb O O Zr O O O Zr O Zr O O Zr O O O O O O O Zr Zr Nb O", "tags": "1110110010000111110001001100101010111010100110110100000000110000011111112122121211122221112122111121111112211221122212222121222211221112112221121111111111111111111111111", "positions_angstrom": [[2.489, 3.257, 12.244], [8.773, 6.282, 10.825], [1.413, 0.837, 9.201], [2.556, 7.418, 8.566], [3.181, 2.44, 13.507], [8.287, 1.05, 10.694], [2.048, 0.667, 7.74], [3.734, 3.728, 5.806], [1.426, 9.737, 9.647], [0.396, 8.59, 7.522], [4.088, 7.032, 8.216], [5.14, 9.681, 6.687], [4.251, 5.845, 7.129], [4.686, 2.006, 13.109], [9.97, 7.753, 15.374], [9.336, 3.831, 11.619], [0.293, 7.429, 9.903], [0.164, 7.199, 12.489], [7.866, 5.01, 7.417], [4.957, 4.532, 6.49], [5.914, 10.472, 7.889], [8.409, 10.395, 8.52], [1.022, 4.642, 8.38], [4.654, 8.32, 7.426], [9.042, 8.954, 11.346], [6.723, 9.36, 10.269], [7.579, 8.41, 7.718], [7.849, 2.363, 8.156], [9.176, 3.224, 13.11], [9.134, 9.117, 5.645], [7.097, 10.337, 12.682], [1.551, 3.405, 7.468], [7.455, 4.287, 9.776], [1.189, 8.236, 8.87], [5.517, 7.512, 14.365], [9.775, 7.505, 11.18], [5.81, 4.879, 14.412], [7.139, 3.821, 8.236], [3.234, 6.408, 11.783], [9.204, 5.132, 5.274], [2.776, 3.436, 10.628], [6.347, 9.361, 5.612], [3.873, 10.435, 6.014], [2.02, 4.577, 9.676], [6.232, 6.241, 13.591], [7.524, 7.031, 5.531], [4.257, 4.179, 10.666], [10.395, 1.479, 9.132], [2.306, 0.413, 6.156], [2.367, 1.942, 10.008], [7.704, 5.474, 5.868], [7.001, 9.549, 8.712], [0.225, 5.644, 5.662], [2.143, 3.384, 5.926], [7.676, 8.526, 6.092], [5.615, 3.677, 7.707], [6.231, 4.824, 5.462], [2.024, 1.841, 5.422], [4.802, 6.584, 9.603], [10.067, 4.484, 9.183], [0.423, 7.21, 5.206], [0.58, 5.734, 7.255], [1.295, 9.807, 5.49], [1.266, 4.502, 5.097], [0.193, 8.676, 5.93], [4.526, 5.778, 11.023], [8.931, 4.741, 10.336], [8.764, 1.322, 9.122], [6.912, 2.63, 16.272], [7.84, 10.061, 11.289], [9.709, 10.389, 17.922], [2.174, 8.662, 16.125], [9.164, 6.902, 22.068], [0.479, 2.971, 19.867], [7.414, 9.654, 23.842], [5.667, 8.366, 23.462], [3.975, 0.243, 20.271], [2.168, 4.382, 21.879], [3.772, 8.284, 19.574], [3.918, 1.972, 23.901], [7.284, 5.499, 20.273], [7.724, 2.607, 13.37], [7.609, 9.108, 16.242], [9.17, 3.123, 23.466], [0.416, 0.538, 22.368], [5.672, 4.374, 21.882], [0.42, 1.972, 23.895], [5.542, 0.375, 18.202], [3.723, 8.534, 16.717], [9.089, 2.409, 18.297], [9.165, 8.366, 23.461], [9.206, 9.375, 19.702], [3.911, 9.656, 23.836], [7.415, 7.214, 23.889], [2.315, 2.939, 18.082], [2.215, 0.344, 18.357], [3.936, 5.574, 20.163], [5.833, 8.008, 17.99], [7.416, 5.783, 22.362], [7.103, 1.813, 18.113], [7.48, 0.228, 19.952], [0.281, 5.413, 16.644], [5.743, 9.427, 19.67], [1.483, 7.989, 17.451], [2.084, 9.403, 19.79], [3.913, 7.216, 23.888], [3.916, 4.411, 23.834], [2.172, 4.209, 19.798], [0.486, 1.597, 18.348], [0.412, 9.657, 23.833], [3.914, 5.785, 22.362], [7.452, 6.683, 18.575], [7.218, 2.991, 19.787], [7.42, 1.97, 23.903], [3.916, 0.538, 22.374], [0.418, 4.413, 23.83], [3.991, 6.759, 18.196], [5.67, 9.624, 21.884], [2.167, 6.904, 22.064], [5.67, 3.12, 23.469], [2.169, 1.652, 22.08], [0.35, 0.295, 20.195], [5.666, 6.898, 22.072], [0.465, 8.208, 19.866], [2.163, 9.628, 21.878], [9.168, 4.377, 21.879], [2.169, 3.124, 23.464], [5.669, 1.649, 22.087], [3.844, 1.579, 18.715], [5.29, 2.979, 18.102], [9.167, 1.653, 22.082], [7.418, 0.535, 22.375], [0.468, 5.477, 20.218], [7.437, 8.215, 19.964], [3.926, 5.417, 16.51], [2.165, 8.368, 23.458], [9.064, 5.368, 18.534], [5.542, 4.192, 19.843], [0.415, 5.787, 22.357], [7.42, 4.41, 23.837], [9.16, 9.628, 21.882], [9.113, 3.902, 19.815], [0.302, 6.544, 18.394], [0.416, 7.217, 23.884], [5.775, 6.027, 12.038], [0.638, 1.122, 14.781], [2.339, 8.072, 14.639], [0.656, 2.239, 16.248], [5.604, 8.805, 15.85], [2.212, 5.628, 18.327], [9.143, 7.878, 18.066], [3.849, 2.959, 20.193], [5.871, 4.428, 16.296], [1.244, 9.996, 15.898], [2.116, 4.465, 16.167], [7.817, 6.472, 13.771], [5.505, 0.094, 15.202], [1.934, 6.762, 13.232], [10.316, 2.073, 13.375], [2.258, 1.089, 13.79], [7.451, 5.778, 16.511], [9.505, 4.307, 14.256], [1.713, 5.29, 14.421], [5.686, 5.517, 18.28], [3.177, 3.167, 14.97], [6.355, 1.278, 13.817], [9.078, 5.908, 15.237], [9.417, 9.266, 16.265], [9.449, 0.14, 14.976]]}, "structure_after_r2SCAN": {"cell_angstrom": [10.5, 10.5, 29.0], "elements": "O O Si O Si O O O O O Si Si O O O O O O O Si O O Si O O O O O Si O O O O Si O Si O Si O O Si O O O Si O O O Si O Si Si Si Si Si O O O O O O O O O Si Si Si Si O Si O Si O O O Hf O O O O O O O Hf Hf O O O O O Hf Hf O O O O O O Hf Hf O O Hf O Hf O O Hf Hf O Hf Hf O O Hf O Hf O O Hf O O O O O O Hf O Hf O O Hf O O O Hf O Hf Hf O O Hf Hf O O Nb O O Zr O O O Zr O Zr O O Zr O O O O O O O Zr Zr Nb O", "tags": "1110110010000111110001001100101010111010100110110100000000110000011111112122121211122221112122111121111112211221122212222121222211221112112221121111111111111111111111111", "positions_angstrom": [[2.552, 3.288, 12.182], [8.652, 6.376, 10.608], [1.395, 0.818, 9.189], [2.556, 7.418, 8.566], [3.267, 2.456, 13.414], [8.281, 1.036, 10.688], [2.048, 0.667, 7.74], [3.734, 3.728, 5.806], [1.42, 9.729, 9.652], [0.396, 8.59, 7.522], [4.088, 7.032, 8.216], [5.14, 9.681, 6.687], [4.251, 5.845, 7.129], [4.713, 1.992, 12.901], [9.546, 7.705, 15.106], [9.345, 4.019, 11.584], [0.318, 7.421, 9.915], [0.009, 7.0, 12.407], [7.866, 5.01, 7.417], [4.957, 4.532, 6.49], [5.914, 10.472, 7.889], [8.407, 10.393, 8.514], [1.022, 4.642, 8.38], [4.654, 8.32, 7.426], [9.066, 8.974, 11.346], [6.728, 9.355, 10.27], [7.579, 8.41, 7.718], [7.849, 2.363, 8.156], [9.051, 3.176, 12.916], [9.134, 9.117, 5.645], [7.11, 10.271, 12.712], [1.551, 3.405, 7.468], [7.424, 4.274, 9.772], [1.189, 8.236, 8.87], [5.385, 7.433, 14.084], [9.7, 7.498, 11.098], [5.61, 4.799, 14.048], [7.139, 3.821, 8.236], [3.218, 6.248, 11.695], [9.204, 5.132, 5.274], [2.793, 3.396, 10.557], [6.347, 9.361, 5.612], [3.873, 10.435, 6.014], [1.991, 4.566, 9.691], [6.137, 6.187, 13.338], [7.524, 7.031, 5.531], [4.286, 4.097, 10.497], [10.387, 1.471, 9.133], [2.306, 0.413, 6.156], [2.36, 1.908, 9.996], [7.704, 5.474, 5.868], [7.001, 9.549, 8.712], [0.225, 5.644, 5.662], [2.143, 3.384, 5.926], [7.676, 8.526, 6.092], [5.615, 3.677, 7.707], [6.231, 4.824, 5.462], [2.024, 1.841, 5.422], [4.816, 6.578, 9.557], [10.049, 4.494, 9.148], [0.423, 7.21, 5.206], [0.58, 5.734, 7.255], [1.295, 9.807, 5.49], [1.266, 4.502, 5.097], [0.193, 8.676, 5.93], [4.513, 5.685, 10.884], [8.888, 4.812, 10.249], [8.754, 1.318, 9.118], [6.546, 2.316, 15.774], [7.828, 10.059, 11.3], [9.479, 10.244, 17.56], [1.886, 8.516, 15.854], [8.84, 6.738, 21.646], [0.155, 2.845, 19.446], [7.091, 9.49, 23.419], [5.343, 8.201, 23.04], [3.643, 0.105, 19.844], [1.845, 4.218, 21.456], [3.475, 8.153, 19.224], [3.594, 1.808, 23.478], [7.01, 5.309, 19.843], [7.6, 2.545, 13.009], [7.245, 9.352, 16.043], [8.847, 2.959, 23.044], [0.092, 0.374, 21.945], [5.348, 4.209, 21.459], [0.096, 1.808, 23.473], [5.215, 0.192, 17.788], [3.437, 8.478, 16.397], [8.772, 2.272, 17.843], [8.841, 8.202, 23.038], [8.864, 9.216, 19.308], [3.588, 9.492, 23.414], [7.092, 7.05, 23.466], [2.043, 2.852, 17.694], [1.895, 0.241, 17.926], [3.628, 5.413, 19.773], [5.526, 7.839, 17.629], [7.092, 5.619, 21.94], [6.797, 1.605, 17.68], [7.175, 0.086, 19.499], [0.105, 5.471, 16.268], [5.41, 9.255, 19.263], [1.236, 8.019, 17.299], [1.739, 9.251, 19.315], [3.59, 7.052, 23.466], [3.592, 4.247, 23.412], [1.87, 4.068, 19.399], [0.17, 1.472, 17.959], [0.088, 9.493, 23.41], [3.591, 5.621, 21.94], [7.131, 6.509, 18.162], [6.914, 2.813, 19.356], [7.096, 1.806, 23.481], [3.593, 0.374, 21.952], [0.094, 4.248, 23.407], [3.715, 6.628, 17.855], [5.346, 9.46, 21.461], [1.843, 6.74, 21.642], [5.347, 2.956, 23.046], [1.845, 1.488, 21.658], [0.054, 0.158, 19.786], [5.342, 6.734, 21.649], [0.106, 8.062, 19.559], [1.84, 9.464, 21.456], [8.845, 4.213, 21.456], [1.845, 2.96, 23.042], [5.346, 1.485, 21.664], [3.542, 1.419, 18.286], [5.02, 2.789, 17.684], [8.843, 1.488, 21.66], [7.094, 0.371, 21.953], [0.143, 5.33, 19.818], [7.102, 8.058, 19.588], [3.606, 5.437, 16.12], [1.841, 8.204, 23.035], [8.796, 5.216, 18.069], [5.24, 4.0, 19.428], [0.092, 5.623, 21.934], [7.097, 4.246, 23.414], [8.836, 9.463, 21.459], [8.779, 3.76, 19.375], [-0.006, 6.471, 18.078], [0.093, 7.052, 23.462], [5.807, 5.981, 11.784], [0.511, 1.05, 14.423], [1.962, 7.584, 14.554], [0.484, 2.173, 15.878], [5.305, 8.784, 15.519], [1.909, 5.517, 17.963], [8.804, 7.744, 17.703], [3.548, 2.802, 19.774], [5.362, 4.237, 15.85], [1.012, 9.83, 15.45], [1.844, 4.351, 15.92], [7.72, 6.364, 13.526], [5.033, -0.017, 14.795], [1.758, 6.375, 13.021], [10.236, 2.026, 13.037], [2.256, 1.179, 13.717], [7.06, 5.603, 16.173], [9.253, 4.071, 14.247], [1.453, 4.787, 14.074], [5.339, 5.331, 17.899], [3.444, 3.157, 14.915], [6.307, 1.275, 13.781], [8.786, 5.745, 15.072], [9.073, 9.274, 15.866], [9.239, 0.154, 14.63]]}, "run_times": ["melt and quench of 2 cells with the learned potential PET-MAD, 64 runs (169 atoms): 2,537 to 5,374 s each on 4 vCPUs (AMD EPYC, Intel Xeon).", "r²SCAN relaxation, 128 runs (169 atoms): 93 to 1,081 s each on 16 vCPUs (AMD EPYC, Intel Xeon).", "HSE06 single point, 4 runs (169 atoms): 486 to 819 s each on 16 vCPUs (AMD EPYC, Intel Xeon)."]}